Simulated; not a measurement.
{"formula": "TmH2Cl", "space_group": "R-3m", "property": "electric field gradients and quadrupole couplings", "method": {"name": "r²SCAN+rVV10", "program": "our DFT code", "known_error": "In our tests on 74 crystals, 83 quadrupole couplings of various elements lay typically 10% from the measured ones, and within 25% four times in five, though small ones can be far off."}, "notes": ["The gradients are for atoms at rest. Vzz is the tensor's principal value of largest size. A coupling is the size of eQVzz/h, for the isotope's tabulated quadrupole moment Q (Stone, IAEA, INDC(NDS)-0833, 2021). A site's number counts its element's sites in the structure's order.", "Our tests had no ²H.", "Any hyperfine field from the 4f moments of Tm is left out.", "The remaining notes are on the crystal's structure and ground state.", "Tm is calculated as trivalent, with its 4f electrons held in the core, so their moment and levels are left out. Its PAW file is pslibrary's, regenerated with an added f projector that was set by agreement with VASP.", "Tm's empty 4f level may really lie below the conduction band, and narrow the gap.", "The gap in r²SCAN+rVV10 is usually too narrow, unless a real 4f level lies inside it."], "structure": {"cell": {"a": 3.604, "c": 28.926}, "sites": [["Tm", "6c", 0, 0, 0.1124], ["H", "6c", 0, 0, 0.1867], ["H", "6c", 0, 0, 0.4531], ["Cl", "6c", 0, 0, 0.2814]], "relaxed_in": "r²SCAN+rVV10", "starting_structure": "a guess, made by putting other elements into another crystal's structure, and relaxing or resizing it with learned potentials"}, "values": {"sites": {"Tm": {"Vzz_1e21_V_per_m2": null}, "H1": {"Vzz_1e21_V_per_m2": 0.26, "asymmetry": 0.0, "isotope": "2H", "quadrupole_coupling_size_MHz": 0.018, "highest_NQR_line_MHz": 0.014}, "H2": {"Vzz_1e21_V_per_m2": -0.61, "asymmetry": 0.0, "isotope": "2H", "quadrupole_coupling_size_MHz": 0.042, "highest_NQR_line_MHz": 0.032}, "Cl": {"Vzz_1e21_V_per_m2": 0.35, "asymmetry": 0.0, "Vzz_axis": "along c (towards a neighbouring H)", "isotope": "35Cl", "quadrupole_coupling_size_MHz": 0.698, "highest_NQR_line_MHz": 0.349}}}, "ground_state": {"method": "r²SCAN+rVV10", "program": "our DFT code", "energy_above_hull_meV_per_atom": 0, "magnetic_order_without_4f_moments": "none"}, "notes_on_the_results": {"notes": ["In 10²¹ V/m², Vzz comes out as +8.09 (asymmetry 0.00) at Tm. That isn't given as a value, since the 4f electrons are frozen as a round shell, which leaves out their own gradient.", "By Löwdin's projections, Cl's p orbital along the axis of Vzz holds 1.79 electrons, and the two across it 1.79 each on average. These counts move charge from anions to cations, so they compare only between sites with like neighbours, and to about 0.03 electron. In our tests an imbalance of under 0.2 electron followed the gradient poorly."]}, "run_times": {"this_property": ["Our DFT code, r²SCAN+rVV10 single point with electric field gradients (8 atoms, 432 k-points): 13 s on 4 vCPUs (Intel Xeon).", "Our DFT code, r²SCAN+rVV10 single point (8 atoms, 432 k-points): 16 s on 4 vCPUs (Intel Xeon).", "Together these used 1.9 vCPU-minutes."]}}